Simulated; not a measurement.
{"formula": "Y8Ge3Te4S", "space_group": "R-3m", "property": "optical response and colour of a metal", "method": {"name": "r²SCAN+rVV10", "program": "dft", "known_error": "In our tests on 21 metals, its reflectance near 633 nm missed the measured one by 4 percentage points in the median, but by 19 to 28 in copper, TiN and AuAl₂, and in an earlier test by 38 in VN."}, "notes": ["The spectrum is that of independent particles, without local fields or spin–orbit coupling. The free electrons' damping isn't calculated, but taken as 0.1 eV. The transitions between bands are smeared by 0.1 eV, and their lifetimes, which would smooth peaks and dips, are left out.", "A reflectance is a flat surface's at normal incidence, and the colour is that of its mirror reflection in daylight. They and ε are means over polarisations. The film is free-standing and has that mean ε, and the sunlight is AM1.5G. The sphere is far smaller than the wavelength, and a value for a range is a mean over photon energy.", "The lowest plasmon is taken as the first energy at which ε₁ rises through zero with an ε₂ under 2, or under 5 if that zero is sharp. The strongest peak of energy loss can lie far higher."], "structure": {"cell": {"a": 8.377, "c": 21.11}, "sites": [["Y", "6c", 0, 0, 0.2402], ["Y", "18h", 0.165, 0.835, 0.0941], ["Ge", "9d", 0.5, 0, 0.5], ["Te", "3a", 0, 0, 0], ["Te", "9e", 0.5, 0, 0], ["S", "3b", 0, 0, 0.5]], "relaxed_in": "r²SCAN+rVV10", "starting_structure": "a calculated one from the Alexandria database"}, "values": {"unscreened_plasma_energy_of_free_electrons_eV": 3.27, "least_unscreened_plasma_energy_over_polarisations_eV": 2.93, "polarisation_of_plasmon_and_onset": "across c", "lowest_plasmon_eV": 0.93, "interband_onset_eV": null, "width_of_clear_window_above_plasmon_eV": 0.0, "reflectance_percent": {"450 nm": 33, "550 nm": 33, "633 nm": 37, "650 nm": 37}, "permittivity_at_633_nm": {"ε1": 6.6, "ε2": 11}, "interband_ε2": {"0.5 eV": 4.4, "0.75 eV": 1.2, "1 eV": 1.8, "1.25 eV": 5.4, "1.5 eV": 8.5, "2 eV": 10, "3 eV": 7.5, "5 eV": 9.5}, "colour_CIELAB": {"L*": 65, "a*": 2, "b*": 2, "C*": 3}, "sunlight_absorbed_by_an_opaque_piece_percent": 63, "daylight_through_a_10_nm_film_percent": 43, "width_of_hyperbolic_range_eV": 0.0, "absorption_of_a_small_sphere_in_water_um2_per_um3": {"400 to 700 nm": 14, "700 to 1350 nm": 6.0}, "mean_interband_ε2_from_800_to_2500_nm": 3.8}, "ground_state": {"method": "r²SCAN+rVV10", "program": "dft", "energy_above_hull_meV_per_atom": 0, "magnetic_order": "none"}, "notes_on_the_results": {"notes": ["The free electrons' plasma energy is 3.27 eV (3.4 across c and 2.9 along c). The plasmon is given for light polarised across c, where the crystal conducts best. With the transitions between bands, the lowest plasmon lies at 0.93 eV, where that polarisation's ε₁ rises through zero and ε₂, with the free electrons' part, is 3.1. With such a loss a zero counts only if its width is under a fifth of its energy, and this one's width is 0.14 eV, which depends on the assumed damping. By axis, the lowest plasmons are: 0.93 eV across c and 0.82 eV along c.", "Up to 8 eV, the mean ε₂ of the transitions between bands has local peaks of 10 at 1.9 eV and 9.8 at 4.9 eV. For light polarised across c, the ε₂ of the transitions between bands is already over 1 at 0.3 eV, the lowest energy that is looked at, so no onset is given. It is over 1 at the plasmon, so no clear window, in which it would stay under 1, opens there.", "Between 0.5 and 5 eV, a small sphere of it in water absorbs with its most prominent peak at 0.86 eV, where its cross-section for each volume is 22 μm² per μm³ and ε is −3.6 + 3.1i for the polarisation that absorbs most. By 5 eV that cross-section has risen further, to 42. The sphere's plasmon needs ε₁ near −3.5 and a small ε₂.", "From 5.58 eV to 5.90 eV, ε₁ is negative for one polarisation and positive for another, and that is the widest of several such stretches. But to count as hyperbolic it has to be larger in size than ε₂ in both, and no such range is 0.05 eV wide. Within that stretch it comes nearest at 5.70 eV, where ε is −1.0 + 9.1i across c and 0.92 + 8.4i along c."]}, "run_times": {"this_property": ["r²SCAN+rVV10 single point with independent-particle optics (16 atoms, 162 k-points, 81-point k-mesh for the optics, 259 bands, k·p interpolation between the k-points): 51 s on 16 vCPUs (AMD EPYC)."]}}